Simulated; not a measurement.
{"formula": "Pu3Au4Zn2", "space_group": "C2/m", "property": "Mössbauer parameters", "of": {"nucleus": "197Au"}, "method": {"name": "r²SCAN", "program": "dft", "known_error": "Those of linear gold(I) were 11 to 38% too small, and those of square-planar gold(III) up to 1.9 mm/s off, most of all where the measured one is near zero. These runs use the DFT code's usual PAW data, as the ground state did."}, "notes": ["The hyperfine field rests on the calculated magnetic order, leaves out its orbital and dipolar parts, which can be as large, and isn't given as a value. It has hardly been tested at this nucleus, and may be several times off.", "Spin–orbit coupling is left out, which can move the gradients at and beside Pu and Au. In our tests it moved some heavy elements' by next to nothing, and Bi's in Bi₂Se₃ by over half.", "The gradients are those of the magnetic state, whose order, uneven filling of the orbitals or slight distortion can give a site a gradient or an asymmetry that the structure's symmetry forbids.", "The line was fitted to shifts from −1.47 to +2.45 mm/s, so one outside that range may be further off.", "The remaining notes are on the crystal's structure and ground state.", "A partly filled 5f shell has several states in r²SCAN, and a calculation can end in one that is up to 0.1 eV per atom above the lowest, with another gap and another ranking of the magnetic orders. In our tests, r²SCAN's volumes for metals with moments on plutonium ran from 6% too small to 10% too large.", "The ground state's moments on plutonium are the spins alone, without the orbital moments that spin–orbit coupling brings. The real moments on plutonium, and their order, may be quite different, and in many such metals they vanish.", "DFT can miss strong correlation in the 5f bands of plutonium, so the real states at the Fermi level may be quite different.", "r²SCAN can give a metal moments that are too large, or that the real one lacks, and can choose the wrong order."], "caution": "The crystal's structure or ground state is in some doubt; see the notes after the results.", "structure": {"cell": {"a": 10.703, "b": 4.614, "c": 8.792, "beta": 117}, "sites": [["Pu", "2a", 0, 0, 0], ["Pu", "4i", 0.3485, 0, 0.322], ["Au", "4i", 0.0767, 0, 0.3994], ["Au", "4i", 0.2849, 0, 0.933], ["Zn", "4i", 0.3572, 0, 0.6872]], "relaxed_in": "r²SCAN", "starting_structure": "a calculated one from the Open Quantum Materials Database"}, "values": {"sites": {"Au1": {"isomer_shift_mm_per_s": null, "quadrupole_splitting_mm_per_s": 3.01, "Vzz_1e21_V_per_m2": 28.2, "asymmetry": 0.15, "Vzz_axis": "towards a neighbouring Zn", "contact_hyperfine_field_T": null}, "Au2": {"isomer_shift_mm_per_s": null, "quadrupole_splitting_mm_per_s": 3.94, "Vzz_1e21_V_per_m2": 35.5, "asymmetry": 0.53, "Vzz_axis": "at 86° to its shortest bond (to Zn)", "contact_hyperfine_field_T": null}}}, "ground_state": {"method": "r²SCAN", "program": "dft", "energy_above_hull_meV_per_atom": 0, "magnetic_order": "antiferromagnetic"}, "notes_on_the_results": {"notes": ["The parameters are for atoms at rest. Velocities are for the γ ray of 77.3 keV. The splitting has the sign of eQVzz, for the ground level's tabulated quadrupole moment Q of +547 mb (Stone, IAEA, INDC(NDS)-0833, 2021). A site's number counts its element's sites in the structure's order.", "At Au1 the isomer shift comes out as +5.19 mm/s.", "At Au1 the calculation gives a contact hyperfine field of size 24.7 T.", "At Au2 the isomer shift comes out as +5.90 mm/s.", "At Au2 the calculation gives a contact hyperfine field of size 14.5 T.", "By Löwdin's projections in the DFT code, Au1's d orbitals hold 9.61 electrons, and dxy + dx²−y² − (dxz + dyz)/2 − dz² is −0.03, with z along the axis of Vzz; Au2's d orbitals hold 9.58 electrons, and dxy + dx²−y² − (dxz + dyz)/2 − dz² is −0.04, with z along the axis of Vzz. These counts move charge from anions to cations, so they compare only between sites with like neighbours, and to about 0.03 electron. A positive imbalance makes Vzz more positive, but uneven p orbitals, which aren't counted, often outweigh it.", "The isomer shift is against a source in Pt, from the density at the nucleus by a straight line that is fitted to the measured shifts of 12 sites. It misses those by nearly a fifth of their range, so the shift isn't given as a value.", "The remaining notes are on the crystal's structure and ground state.", "In its magnetic order, a distortion strains the crystal by up to 0.3% and shifts atoms by up to 0.02 Å, which is averaged out in the structure that is given."]}, "run_times": {"this_property": ["r²SCAN single point with electric field gradients (18 atoms, 528 k-points, spin-polarised): 22 min on 60 vCPUs (Intel Xeon).", "r²SCAN single point with electric field gradients on a coarser k-mesh as a check (18 atoms, 270 k-points, spin-polarised): 5.8 min on 16 vCPUs (Intel Xeon).", "r²SCAN single point (18 atoms, 288 k-points, spin-polarised): 52 min on 16 vCPUs (Intel Xeon).", "Together these used 38 vCPU-hours."]}}